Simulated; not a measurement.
{"formula": "Li2AlRhO4", "space_group": "C2/m", "property": "band gap", "method": {"name": "HSE06, without phonons or spin–orbit coupling, but for the values that name the coupling", "program": "dft", "known_error": "In our tests on 13 compounds of Ru, Rh or Os without moments, to which it gave under 2.3 eV, HSE06's gap was always wider than the measured one, by 0.35 eV on average."}, "notes": ["If this gap lies between the filled and the empty d levels of Rh, excitations within that shell can absorb light far below it.", "Coordinates of k are in the reciprocal axes of the conventional cell."], "values": {"band_gap_eV": 3.68, "gap_type": "indirect", "valence_top_at": "zone-boundary point k = (0.5, 0.5, 0)", "conduction_bottom_at": "zone-boundary point k = (1, 0, −0.5)", "least_direct_gap_eV": 3.76, "least_direct_gap_at": "zone-boundary point k = (1, 0, −0.5)", "band_gap_with_spin_orbit_eV": 3.68}, "structure": {"cell": {"a": 9.635, "b": 2.89, "c": 5.089, "beta": 100.28}, "sites": [["Li", "4i", 0.2454, 0, 0.7524], ["Al", "2a", 0, 0, 0], ["Rh", "2d", 0, 0.5, 0.5], ["O", "4i", 0.1134, 0, 0.3474], ["O", "4i", 0.3906, 0, 0.1138]], "relaxed_in": "r²SCAN", "starting_structure": "a calculated one, made by putting other elements into a structure from the Materials Project or the Crystallography Open Database and relaxing it with the learned potential PET-OMat"}, "ground_state": {"method": "r²SCAN", "program": "dft", "energy_above_hull_meV_per_atom": 7, "band_gap_eV": 2.02, "magnetic_order": "none"}, "notes_on_the_results": {"notes": ["Spin–orbit coupling doesn't change the gap in r²SCAN on this structure, and so is taken not to change HSE06's."]}, "run_times": {"this_property": ["HSE06 single point with band energies (8 atoms, 128 k-points, bands at 2 k-points): 7 s on 16 vCPUs (Intel Xeon).", "r²SCAN+SOC single point with band energies (8 atoms, 128 k-points, with a search for the band edges over many further k-points): 6 s on 16 vCPUs (Intel Xeon).", "Together these used 3.5 vCPU-minutes.", "Of these, the runs added for a study of the band edges with spin–orbit coupling (methods run: r²SCAN+SOC) used 96 vCPU-seconds.", "A calculation may also rest on runs that weren't added for it."]}}